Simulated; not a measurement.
{"formula": "Rb3Zr2P5S18", "space_group": "Cc", "property": "spin–orbit splittings at the band edges", "method": {"name": "r²SCAN with spin–orbit coupling", "program": "dft", "known_error": "In our tests on 11 semiconductors with no atom heavier than tellurium, r²SCAN's split-off energies were typically 5% under the measured ones (in Carrier and Wei, arXiv:cond-mat/0403409), while its gaps are usually too narrow, and its spin splittings have had only one test against measurement (Sakano et al., arXiv:1205.3005)."}, "notes": ["The bands, and so the gap, were made self-consistent with spin–orbit coupling, with no atom moved.", "Coordinates of k are in the reciprocal axes of the conventional cell.", "The remaining notes are on the crystal's structure and ground state.", "The gap in r²SCAN+rVV10 is typically 20 to 30% too narrow, by our tests."], "structure": {"cell": {"a": 9.371, "b": 9.674, "c": 33.649, "beta": 95.98}, "sites": [["Rb", "4a", 0, 0.1003, 0], ["Rb", "4a", 0.0302, 0.4215, 0.2056], ["Rb", "4a", 0.4466, 0.1067, 0.8887], ["Zr", "4a", 0.0959, 0.058, 0.7896], ["Zr", "4a", 0.4772, 0.2992, 0.0973], ["P", "4a", 0.0636, 0.2144, 0.8757], ["P", "4a", 0.0677, 0.1305, 0.6931], ["P", "4a", 0.1029, 0.2729, 0.5113], ["P", "4a", 0.1797, 0.4666, 0.0786], ["P", "4a", 0.2709, 0.2265, 0.3088], ["S", "4a", 0.0542, 0.2176, 0.3027], ["S", "4a", 0.0715, 0.0082, 0.8655], ["S", "4a", 0.1394, 0.2899, 0.9278], ["S", "4a", 0.1509, 0.2931, 0.8277], ["S", "4a", 0.1446, 0.5077, 0.0161], ["S", "4a", 0.163, 0.2215, 0.4589], ["S", "4a", 0.1802, 0.2382, 0.7386], ["S", "4a", 0.1867, 0.2595, 0.0848], ["S", "4a", 0.1869, 0.1031, 0.6463], ["S", "4a", 0.2061, 0.1711, 0.5587], ["S", "4a", 0.3247, 0.3925, 0.277], ["S", "4a", 0.3357, 0.2397, 0.371], ["S", "4a", 0.3507, 0.0434, 0.2903], ["S", "4a", 0.3761, 0.4535, 0.5978], ["S", "4a", 0.3906, 0.2639, 0.1697], ["S", "4a", 0.3947, 0.2479, 0.0216], ["S", "4a", 0.5209, 0.4481, 0.7192], ["S", "4a", 0.5183, 0.0367, 0.1089]], "relaxed_in": "r²SCAN+rVV10", "starting_structure": "a measured one from the Crystallography Open Database"}, "values": {"r²SCAN_gap_without_the_coupling_eV": 2.22, "r²SCAN_gap_with_the_coupling_eV": 2.22, "valence_top_at": "zone-boundary point k = (0, 1, 0)", "conduction_bottom_at": "zone-boundary point k = (0.5, 0.5, −0.5)", "valence_spin_splitting_meV": 0, "valence_spin_splitting_coefficient_α_eV_Å": "under 0.05", "conduction_spin_splitting_meV": 0, "conduction_spin_splitting_coefficient_α_eV_Å": "under 0.05"}, "ground_state": {"method": "r²SCAN+rVV10", "program": "dft", "energy_above_hull_meV_per_atom": 0, "magnetic_order": "none"}, "notes_on_the_results": {"notes": ["Without the coupling, neither edge is a threefold level that lies clear of the other bands, so no split-off energy is given.", "Spins at the valence edge: the band's two branches lie within 1 meV of each other. Near the zone-boundary point k = (0, 1, 0) they have no splitting that is linear in k, or one with a coefficient under 0.05 eV Å. The fit gives about 0.018, which is too small to be resolved here.", "Spins at the conduction edge: the band's two branches lie within 1 meV of each other. Near the zone-boundary point k = (0.5, 0.5, −0.5) they have no splitting that is linear in k, or one with a coefficient under 0.05 eV Å. The fit gives about 0.010, which is too small to be resolved here."]}, "run_times": {"this_property": ["r²SCAN single point, 2 runs (56 atoms): 19 s (15 k-points) and 32 s (32 k-points) on 16 vCPUs (AMD EPYC).", "r²SCAN single point with band energies, 2 runs (56 atoms, 15 k-points): 43 s (bands at 26 k-points) and 58 s (bands at 27 k-points) on 16 vCPUs (AMD EPYC).", "r²SCAN+SOC single point with band energies (56 atoms, 15 k-points, with a search for the band edges over many further k-points): 10 min on 16 vCPUs (AMD EPYC).", "Together these used 3.4 vCPU-hours."]}}